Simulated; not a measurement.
{"formula": "ScZrFe10", "space_group": "Pmmm", "property": "Bader charges", "method": {"name": "r²SCAN, with Bader's analysis of the density", "program": "our DFT code", "known_error": "In our tests on over 100 crystals, our DFT code's and VASP's mean charges of an element differed by 0.01 e in the median, and by about 0.3 e at most, in perchlorates, where our DFT code's match a calculation with all the electrons."}, "notes": ["Sites are numbered by element in the order of the structure's list, and are given only where an element's atoms differ by 0.05 e or more.", "A Bader charge is not an oxidation state: in a salt it's usually smaller, and in an alloy it also counts how the atoms share the space.", "Our own script averages the atoms' charges, and gives any maximum of the density on a bond between two like atoms of a non-metal or metalloid to those atoms.", "Electrons between the atoms, as in an electride, count as an atom's unless the density has a maximum there.", "The remaining notes are on the crystal's structure and ground state.", "r²SCAN puts the magnetic metals Cr, Fe and Co too low in energy beside many of their compounds, so one that has been made can seem unstable, most of all where that element is among its competing phases.", "r²SCAN can give a metal moments that are too large, or that the real one lacks, and can choose the wrong order."], "values": {"mean_charges_e": {"Sc": 1.6, "Zr": 1.61, "Fe": -0.32}, "charges_of_unlike_sites_e": {"Fe1": -0.27, "Fe2": -0.28, "Fe3": -0.39, "Fe4": -0.38, "Fe5": -0.28}, "mean_basin_volumes_Å3": {"Sc": 11.3, "Zr": 14.7, "Fe": 14.1}}, "structure": {"cell": {"a": 3.982, "b": 4.915, "c": 8.513}, "sites": [["Sc", "1a", 0, 0, 0], ["Zr", "1g", 0, 0.5, 0.5], ["Fe", "1d", 0.5, 0, 0.5], ["Fe", "1f", 0.5, 0.5, 0], ["Fe", "2q", 0, 0, 0.3326], ["Fe", "2r", 0, 0.5, 0.166], ["Fe", "4v", 0.5, 0.2504, 0.2502]], "relaxed_in": "r²SCAN", "starting_structure": "a guess, made by putting other elements into a structure that a learned potential had relaxed, and scaling its cell"}, "ground_state": {"method": "r²SCAN", "program": "our DFT code", "energy_above_hull_meV_per_atom": 95, "magnetic_order": "ferrimagnetic"}, "run_times": {"this_property": ["Our DFT code, r²SCAN single point with Bader charges (12 atoms, 504 k-points, spin-polarised): 35 s on 16 vCPUs (AMD EPYC)."]}}